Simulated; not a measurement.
{"molecule": "BF2(OH)", "what": "How difluoro(hydroxy)borane ionises, takes up an electron and breaks into ions, in the gas", "formula": "HBF2O", "ligands": {"OH": "hydroxo"}, "about": "Each species is calculated as one molecule in vacuum, in its lowest form found. Molecules are chosen to fill series, and some have never been made.", "series": ["The ions of MF2(OH), in the gas", "The ions of B(OH)X2, in the gas", "The ions of BF2X, in the gas", "The ions of BFₙ(OH), in the gas", "The ions of BF₃₋ₙ(OH)ₙ, in the gas", "Ions by the loss of F from MF2(OH), in the gas", "Ions by the loss of X from B(OH)X2, in the gas", "Ions by the loss of F from BF2X, in the gas", "Ions by the loss of F from BF₃₋ₙ(OH)ₙ, in the gas", "Ions by the loss of OH from MF2(OH), in the gas", "Ions by the loss of OH from B(OH)X2, in the gas", "Ions by the loss of X from BF2X, in the gas", "Ions by the loss of OH from BFₙ(OH), in the gas", "Ions by the loss of OH from BF₃₋ₙ(OH)ₙ, in the gas"], "method": {"program": "PySCF 2.15.1, with density fitting. Our own code converges most of its orbitals, by direct minimisation, moves the atoms, and does some of its sums in a faster order.", "structures": "Relaxed in ωB97X-D3(BJ) and def2-TZVP (def2-SVP on C and H past 12 atoms), with core potentials beyond Kr, and with diffuse s and p functions for an anion. Differences of its forces gave the harmonic vibrations. Hirshfeld's charges and spins rest on spherical, spin-restricted Hartree–Fock atoms in their ground configurations, with fractional fillings.", "search": "A neutral's shapes, conformers and spins were searched with the learned potential OrbMol-v2, and then with DFT. Each ion was relaxed in its likely spins, first in def2-SVP, from the neutral's structure, from forms that the potential proposed and, with up to 8 atoms, from stretched and bent ones. It's the lowest form that any start reached, even if its bonds changed. Other isomers weren't searched for, and may lie lower.", "energies": "Differences of single points on those structures, with all electrons and scalar relativity (X2C), in x2c-TZVPPall with diffuse s, p and d functions (on H, x2c-TZVPall with a diffuse s). Each electronic state is the lowest found in ωB97X-D3(BJ), and the other methods start from it. Open shells are unrestricted, and so is a singlet where that was found to lower it. The main method is ωB97M-V, whose VV10 term is added after convergence, and B2GP-PLYP is a double hybrid. Each species has the spin that is lowest in ωB97M-V, unless all three other functionals put another lower. PBE0, and r²SCAN more so, tend to spread a hole or an extra electron too widely, which makes such ions too stable. An anion counts only if it holds its electron, in ωB97M-V and at its own structure, since the energy of one that doesn't depends on the basis.", "CCSD(T)": "On BHandHLYP's determinant of the same state, in x2c-QZVPPall with diffuse s to f functions (on H, x2c-TZVPPall with diffuse s and p). The empty orbitals are cut to the natural ones with fillings over about 10⁻⁴, and MP2 adds the rest. The valence is correlated, with the outer core of groups 1 to 12 and the filled d shell of groups 13 and 14. It isn't extrapolated to a complete basis.", "shared_terms": "Every method's value includes the same spin–orbit shift, from two-component X2C with Boettger's screening, in a split-valence basis, with 30% exact and 70% non-collinear Slater exchange, whose spin part is scaled where a transition metal's spin would otherwise change. In tests that scaling itself lowered a state by up to 0.14 eV (2% of an ionisation energy), and which states had it isn't recorded. The shift can also miss much of a degenerate level's lowering, which matters most in small radicals of heavy metals. Adiabatic values and thresholds are for 0 K, with the same unscaled zero-point energies. Vertical ones have none. An affinity is positive where the anion lies below the neutral.", "neutrals_whose_search_was_refined_in_PBE0-D3(BJ)_in_dft": ["BF2(OH)", "BF(OH)", "BF2", "OH"]}, "checks_against_measurements": ["On 58 measured vertical ionisation energies of main-group molecules (all closed-shell, and mostly halides, hydrides and organics), ωB97M-V is off by a mean of 0.14 eV (1.3%), which passes the limit of 3% that was set beforehand, as do its trends. It had no case like this one, so this counts as unchecked.", "On 34 measured adiabatic ionisation energies of main-group molecules (mostly small hydrides, halides and alkyls, and none of Ga, In, Sn or Zn), ωB97M-V is off by a mean of 0.16 eV (1.6%), which passes the limit of 3% that was set beforehand, as do its trends. It had no case like this one, so this counts as unchecked.", "On 16 measured thresholds of dissociative ionisation (of halomethanes, three hydrides and three carbonyls), ωB97M-V is off by a mean of 0.25 eV (2.1%), which passes the limit of 3% that was set beforehand, as do its trends. It had no case like this one, so this counts as unchecked.", "Vertical affinities and the other thresholds have no check of their own."], "check_of_the_search": "120 of these molecules, of up to 25 atoms, were drawn at random and calculated again from other starts, with twice the search. Of 63 main-group ones, 59 kept their ionisation energies and adiabatic affinity within 0.05 eV (about 0.5% of an ionisation energy), and in 1 a value changed by over 0.2 eV or only one search found the ion. Of 57 with a transition metal, 54 kept their ionisation energies and adiabatic affinity within 0.05 eV (about 0.5% of an ionisation energy), and in none a value changed by over 0.2 eV or only one search found the ion.", "check_in_a_second_code": "Psi4 1.11 repeated ωB97M-V's single points for 56 small molecules drawn at random, from its own first guess and with no search for the electronic state. Of 99 adiabatic ionisation energies and affinities, 88 agree within 0.02 eV (about 0.2% of an ionisation energy, or 1% of an affinity), and 9 differ by over 0.1 eV. In 8 of those Psi4's total energies are the higher, as they would be if it stopped in a higher state. The median difference is 0.3 meV. ", "ionisation": {"vertical_ionisation_energy": {"eV": {"ωB97M-V": 13.85, "PBE0-D3(BJ)": 13.72, "r²SCAN-D4": 13.52, "B2GP-PLYP-D3(BJ)": 13.96, "CCSD(T)": 14.03}, "agreement": "They agree on its sign, and span 0.51 eV (4% of ωB97M-V's).", "of_which_eV": {"spin–orbit": 0.0}}, "adiabatic_ionisation_energy": {"eV": {"ωB97M-V": 12.87, "PBE0-D3(BJ)": 12.78, "r²SCAN-D4": 12.66, "B2GP-PLYP-D3(BJ)": 12.92, "CCSD(T)": 12.98}, "agreement": "They agree on its sign, and span 0.32 eV (2% of ωB97M-V's).", "of_which_eV": {"zero-point": -0.09, "spin–orbit": 0.0}}, "the_ion's_relaxation_from_the_neutral's_structure_in_ωB97M-V_eV": -0.89, "the_orbital_that_is_emptied_in_ωB97M-V": {"percent_on": {"O 2p": 81, "F 2p": 16}, "rms_radius_Å": 1.2, "without_that_electron_it_is_a": "doublet"}}, "attachment": {"notes": ["At the neutral's structure, BF2(OH)⁻ isn't bound in these calculations, so no vertical affinity is given.", "No form of BF2(OH)⁻ was found that holds its electron and lies less than 1 eV above BF2(OH), in ωB97X-D3(BJ) and without zero-point energy."]}, "breaking": {"a_threshold_is": "The least energy that an electron has to bring, for two parts at rest in their lowest forms. An ion can appear later than that, since no barrier or rate of breaking is calculated, and attachment happens only at the molecule's resonances, which aren't calculated either. A negative threshold means that the step gives out energy. To break a bond into neutrals or an ion pair, an electron usually has to excite the molecule first, which can take several eV more than the energy given. Only the breaks that are listed were calculated, and another, such as one within a ligand or the loss of H2 or HX, may need less.", "breaks": [{"parts": [{"species": "BF(OH)", "name": "fluoro(hydroxo)boron", "spins": {"BF(OH)": "doublet", "BF(OH)⁺": "singlet", "BF(OH)⁻": "singlet"}, "in_ωB97M-V_eV": {"adiabatic ionisation energy": 7.48, "adiabatic electron affinity": 0.86}}, {"species": "F", "name": "fluorine atom", "spins": {"F": "doublet", "F⁺": "triplet", "F⁻": "singlet"}, "in_ωB97M-V_eV": {"adiabatic ionisation energy": 17.43, "adiabatic electron affinity": 3.34}}], "thresholds": [{"bond dissociation energy at 0 K": "BF2(OH) → BF(OH) + F", "eV": {"ωB97M-V": 7.29, "PBE0-D3(BJ)": 7.06, "r²SCAN-D4": 7.07, "B2GP-PLYP-D3(BJ)": 7.19, "CCSD(T)": 7.27}, "agreement": "They agree on its sign, and span 0.23 eV (3% of ωB97M-V's).", "of_which_eV": {"zero-point": -0.14, "spin–orbit": 0.0}}, {"dissociative ionisation": "e⁻ + BF2(OH) → BF(OH)⁺ + F + 2 e⁻", "eV": {"ωB97M-V": 14.77, "PBE0-D3(BJ)": 14.77, "r²SCAN-D4": 14.85, "B2GP-PLYP-D3(BJ)": 14.79, "CCSD(T)": 14.89}, "agreement": "They agree on its sign, and span 0.12 eV (1% of ωB97M-V's).", "of_which_eV": {"zero-point": -0.16, "spin–orbit": 0.0}, "dissociation_energy_of_BF2(OH)⁺_into_these_in_ωB97M-V_eV": 1.9}, {"dissociative ionisation": "e⁻ + BF2(OH) → BF(OH) + F⁺ + 2 e⁻", "eV": {"ωB97M-V": 24.72, "PBE0-D3(BJ)": 24.49, "r²SCAN-D4": 24.6, "B2GP-PLYP-D3(BJ)": 24.56, "CCSD(T)": 24.59}, "agreement": "They agree on its sign, and span 0.23 eV (1% of ωB97M-V's).", "of_which_eV": {"zero-point": -0.14, "spin–orbit": 0.0}, "dissociation_energy_of_BF2(OH)⁺_into_these_in_ωB97M-V_eV": 11.85}, {"dissociative attachment": "e⁻ + BF2(OH) → BF(OH)⁻ + F", "eV": {"ωB97M-V": 6.43, "PBE0-D3(BJ)": 6.45, "r²SCAN-D4": 6.54, "B2GP-PLYP-D3(BJ)": 6.53, "CCSD(T)": 6.45}, "agreement": "They agree on its sign, and span 0.11 eV (2% of ωB97M-V's).", "of_which_eV": {"zero-point": -0.18, "spin–orbit": 0.0}}, {"dissociative attachment": "e⁻ + BF2(OH) → BF(OH) + F⁻", "eV": {"ωB97M-V": 3.95, "PBE0-D3(BJ)": 3.84, "r²SCAN-D4": 3.79, "B2GP-PLYP-D3(BJ)": 3.84, "CCSD(T)": 3.92}, "agreement": "They agree on its sign, and span 0.16 eV (4% of ωB97M-V's).", "of_which_eV": {"zero-point": -0.14, "spin–orbit": 0.0}}, {"ion pair": "e⁻ + BF2(OH) → BF(OH)⁺ + F⁻ + e⁻", "eV": {"ωB97M-V": 11.43, "PBE0-D3(BJ)": 11.55, "r²SCAN-D4": 11.56, "B2GP-PLYP-D3(BJ)": 11.44, "CCSD(T)": 11.55}, "agreement": "They agree on its sign, and span 0.13 eV (1% of ωB97M-V's).", "of_which_eV": {"zero-point": -0.16, "spin–orbit": 0.0}}]}, {"parts": [{"species": "BF2", "name": "boron difluoride", "spins": {"BF2": "doublet"}, "notes": ["Its ions weren't calculated here."]}, {"species": "OH", "name": "hydroxyl radical", "spins": {"OH": "doublet", "OH⁺": "triplet", "OH⁻": "singlet"}, "in_ωB97M-V_eV": {"adiabatic ionisation energy": 12.98, "adiabatic electron affinity": 1.7}}], "thresholds": [{"bond dissociation energy at 0 K": "BF2(OH) → BF2 + OH", "eV": {"ωB97M-V": 6.48, "PBE0-D3(BJ)": 6.27, "r²SCAN-D4": 6.19, "B2GP-PLYP-D3(BJ)": 6.37, "CCSD(T)": 6.45}, "agreement": "They agree on its sign, and span 0.29 eV (4% of ωB97M-V's).", "of_which_eV": {"zero-point": -0.25, "spin–orbit": 0.0}}, {"dissociative ionisation": "e⁻ + BF2(OH) → BF2 + OH⁺ + 2 e⁻", "eV": {"ωB97M-V": 19.46, "PBE0-D3(BJ)": 19.22, "r²SCAN-D4": 19.18, "B2GP-PLYP-D3(BJ)": 19.3, "CCSD(T)": 19.37}, "agreement": "They agree on its sign, and span 0.28 eV (1% of ωB97M-V's).", "of_which_eV": {"zero-point": -0.29, "spin–orbit": 0.0}, "dissociation_energy_of_BF2(OH)⁺_into_these_in_ωB97M-V_eV": 6.59}, {"dissociative attachment": "e⁻ + BF2(OH) → BF2 + OH⁻", "eV": {"ωB97M-V": 4.77, "PBE0-D3(BJ)": 4.69, "r²SCAN-D4": 4.57, "B2GP-PLYP-D3(BJ)": 4.64, "CCSD(T)": 4.67}, "agreement": "They agree on its sign, and span 0.20 eV (4% of ωB97M-V's).", "of_which_eV": {"zero-point": -0.25, "spin–orbit": 0.0}}]}], "notes": ["Some or all of the channels that give an ion of BF2 are missing here, and they may need much less than those given."]}, "structures": [{"species": "BF2(OH)", "spin": "singlet", "in_ωB97X-D3(BJ)": {"parts": [{"part": "B", "count": 1, "Hirshfeld_charge_e": 0.39}, {"part": "F", "count": 1, "distances_Å": {"B–F": 1.324}, "Hirshfeld_charge_e": -0.15}, {"part": "F", "count": 1, "distances_Å": {"B–F": 1.334}, "Hirshfeld_charge_e": -0.16}, {"part": "OH", "count": 1, "distances_Å": {"B–O": 1.351}, "Hirshfeld_charge_e": -0.07}], "angles_degrees": {"F–B–F": [118], "F–B–O": [120, 122]}, "zero_point_energy_eV": 0.673, "harmonic_wavenumbers_cm⁻¹": "443 476 537 685 886 1007 1436 1495 3899", "atoms_Å": "B 0.000 0.000 0.000; F -0.354 1.273 -0.083; F 0.960 -0.444 -0.814; O -0.613 -0.806 0.896; H -0.290 -1.711 0.880"}}, {"species": "BF2(OH)⁺", "spin": "doublet", "⟨S²⟩_in_ωB97M-V": 0.75, "starts_relaxed": {"by the learned potential": 22, "by DFT": 7}, "in_ωB97X-D3(BJ)": {"parts": [{"part": "B", "count": 1, "Hirshfeld_charge_e": 0.56, "Hirshfeld_spin": 0.02}, {"part": "F", "count": 2, "distances_Å": {"B–F": 1.277}, "Hirshfeld_charge_e": -0.04, "Hirshfeld_spin": 0.03}, {"part": "OH", "count": 1, "distances_Å": {"B–O": 1.526}, "Hirshfeld_charge_e": 0.51, "Hirshfeld_spin": 0.92}], "angles_degrees": {"F–B–F": [135], "F–B–O": [112]}, "zero_point_energy_eV": 0.584, "harmonic_wavenumbers_cm⁻¹": "232 361 431 523 698 838 1165 1692 3482", "atoms_Å": "B 0.000 0.000 0.000; F -0.426 1.146 0.367; F 0.902 -0.423 -0.798; O -0.783 -1.140 0.644; H -0.487 -1.524 1.515"}}], "run_times": ["ωB97X-D3(BJ) relaxations of a neutral species, with its vibrations, and its single points in four functionals and with spin–orbit coupling, and its ions at that structure, its Hartree–Fock orbitals and its dipole in small fields, in PySCF, 4 runs (1 to 5 atoms): 14 to 125 s each on 4 vCPUs (AMD EPYC).", "CCSD(T) in a quadruple-zeta basis, in PySCF, 2 runs (5 atoms): 64 to 80 s each on 8 vCPUs (AMD EPYC).", "search over the ions' shapes, conformers and spins, with the learned potential OrbMol-v2, 2 runs (4 to 5 atoms): 21 to 28 s each on 4 vCPUs (AMD EPYC).", "ωB97X-D3(BJ) relaxations of a cation, with its vibrations, and its single points in four functionals and with spin–orbit coupling, in PySCF, 4 runs (1 to 5 atoms): 10 to 167 s each on 4 vCPUs (AMD EPYC).", "ωB97X-D3(BJ) relaxations of an anion, in PySCF (5 atoms): 111 s on 4 vCPUs (AMD EPYC).", "CCSD(T) in a quadruple-zeta basis, in PySCF, 10 runs (1 to 4 atoms): 7 to 58 s each on 4 vCPUs (AMD EPYC).", "ωB97X-D3(BJ) relaxations of an anion, with its vibrations, and its single points in four functionals and with spin–orbit coupling, in PySCF, 3 runs (1 to 4 atoms): 13 to 57 s each on 4 vCPUs (AMD EPYC).", "ωB97X-D3(BJ) relaxations of a neutral species, with its vibrations, and its single points in four functionals and with spin–orbit coupling, in PySCF (3 atoms): 39 s on 4 vCPUs (AMD EPYC)."]}